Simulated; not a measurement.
{"formula": "Ti8C4O3N", "space_group": "R-3m", "property": "optical response and colour of a metal", "method": {"name": "r²SCAN", "program": "dft", "known_error": "In our tests on 21 metals, its reflectance near 633 nm missed the measured one by 4 percentage points in the median, but by 19 to 28 in copper, TiN and AuAl₂, and in an earlier test by 38 in VN."}, "notes": ["The spectrum is that of independent particles, without local fields or spin–orbit coupling. The free electrons' damping isn't calculated, but taken as 0.1 eV. The transitions between bands are smeared by 0.1 eV, and their lifetimes, which would smooth peaks and dips, are left out.", "A reflectance is a flat surface's at normal incidence, and the colour is that of its mirror reflection in daylight. They and ε are means over polarisations. The film is free-standing and has that mean ε, and the sunlight is AM1.5G. The sphere is far smaller than the wavelength, and a value for a range is a mean over photon energy. The dip is the lowest clear local minimum from 390 to 750 nm, and its place is only rough.", "The lowest plasmon is taken as the first energy at which ε₁ rises through zero with an ε₂ under 2, or under 5 if that zero is sharp. The strongest peak of energy loss can lie far higher. Over 8 eV ε₁ often grazes zero, so the plasmon can be many eV wide, and another zero could have counted. Its energy hasn't been tested against measurement."], "structure": {"cell": {"a": 6.051, "c": 15.03}, "sites": [["Ti", "6c", 0, 0, 0.2571], ["Ti", "18h", 0.1628, 0.8372, 0.5885], ["C", "3a", 0, 0, 0], ["C", "9e", 0.5, 0, 0], ["O", "9d", 0.5, 0, 0.5], ["N", "3b", 0, 0, 0.5]], "relaxed_in": "r²SCAN", "starting_structure": "a calculated one from the Alexandria database"}, "values": {"unscreened_plasma_energy_of_free_electrons_eV": 4.74, "least_unscreened_plasma_energy_over_polarisations_eV": 3.68, "polarisation_of_plasmon_and_onset": "across c", "lowest_plasmon_eV": 11.79, "interband_onset_eV": null, "reflectance_percent": {"450 nm": 29, "550 nm": 40, "633 nm": 57, "650 nm": 60}, "permittivity_at_633_nm": {"ε1": -4.2, "ε2": 9.1}, "dip_in_reflectance": {"wavelength_nm": 420, "reflectance_percent": 27}, "interband_ε2": {"0.5 eV": 60, "0.75 eV": 18, "1 eV": 6.9, "1.25 eV": 8.7, "1.5 eV": 9.9, "2 eV": 8.3, "3 eV": 6.0, "5 eV": 9.0}, "plasmonic_quality_−ε1/ε2_at_633_nm": 0.46, "colour_CIELAB": {"L*": 70, "a*": 11, "b*": 17, "C*": 20}, "sunlight_absorbed_by_an_opaque_piece_percent": 42, "daylight_through_a_10_nm_film_percent": 50, "width_of_hyperbolic_range_eV": 0.18, "absorption_of_a_small_sphere_in_water_um2_per_um3": {"400 to 700 nm": 27, "700 to 1350 nm": 6.3}, "mean_interband_ε2_from_800_to_2500_nm": 15}, "ground_state": {"method": "r²SCAN", "program": "dft", "energy_above_hull_meV_per_atom": 5, "magnetic_order": "none"}, "notes_on_the_results": {"notes": ["The free electrons' plasma energy is 4.74 eV (5.2 across c and 3.7 along c). The plasmon is given for light polarised across c, where the crystal conducts best. That polarisation's ε₁ first rises through zero at 2.38 eV, but with an ε₂ of 4.7 that is too damped to count as a plasmon. With such a loss a zero counts only if its width is under a fifth of its energy, and this one's width is 1.00 eV. The lowest zero that is sharp, or has little loss, is the plasmon at 11.79 eV.", "Up to 8 eV, the mean ε₂ of the transitions between bands has local peaks of 13 at 1.7 eV and 11 at 5.7 eV. For light polarised across c, the ε₂ of the transitions between bands is already over 1 at 0.3 eV, the lowest energy that is looked at, so no onset is given. A clear window, in which it stays under 1 just above the plasmon, is looked for only where the plasmon lies under 5 eV.", "At 633 nm, depending on the polarisation, it reflects 59% across c and 54% along c, a contrast of 4 points by the unrounded values.", "Between 0.5 and 5 eV, a small sphere of it in water absorbs with its most prominent peak at 2.10 eV, where its cross-section for each volume is 36 μm² per μm³ and ε is −2.8 + 4.8i for the polarisation that absorbs most. The sphere's plasmon needs ε₁ near −3.5 and a small ε₂.", "From 1.07 eV to 1.25 eV the crystal is hyperbolic: ε₁ is negative for one polarisation and positive for another, and in both larger in size than ε₂. The loss matters least at 1.15 eV, where ε is −29 + 8.1i across c and 11 + 9.0i along c. Its lower end is set by the positive ε₁, and just beyond it ε is 6.4 + 6.6i along c. Its upper end is set by the positive ε₁, and just beyond it ε is 14 + 14i along c."]}, "run_times": {"this_property": ["r²SCAN single point with independent-particle optics (16 atoms, 7×7×7 k-mesh, 165 bands, k·p interpolation between the k-points): 2.0 min on 4 vCPUs (AMD EPYC)."]}}